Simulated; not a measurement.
{"formula": "La2RhSi", "space_group": "P2_1/m", "property": "Bader charges", "method": {"name": "r²SCAN, with Bader's analysis of the density", "program": "our DFT code", "known_error": "In our tests on over 100 crystals, our DFT code's and VASP's mean charges of an element differed by 0.01 e in the median, and by about 0.3 e at most, in perchlorates, where our DFT code's match a calculation with all the electrons."}, "notes": ["A Bader charge is not an oxidation state: in a salt it's usually smaller, and in an alloy it also counts how the atoms share the space.", "Our own script averages the atoms' charges, and gives any maximum of the density on a bond between two like atoms of a non-metal or metalloid to those atoms.", "Electrons between the atoms, as in an electride, count as an atom's unless the density has a maximum there."], "values": {"mean_charges_e": {"La": 1.23, "Rh": -1.42, "Si": -1.03}, "mean_basin_volumes_Å3": {"La": 24.6, "Rh": 26.2, "Si": 25.3}}, "structure": {"cell": {"a": 5.406, "b": 4.45, "c": 8.466, "beta": 98.45}, "sites": [["La", "2e", 0.2269, 0.25, 0.406], ["La", "2e", 0.7221, 0.25, 0.9432], ["Rh", "2e", 0.65, 0.25, 0.293], ["Si", "2e", 0.188, 0.25, 0.767]], "relaxed_in": "r²SCAN", "starting_structure": "a calculated one from the Alexandria database"}, "ground_state": {"method": "r²SCAN", "program": "our DFT code", "energy_above_hull_meV_per_atom": 35, "magnetic_order": "none"}, "run_times": {"this_property": ["Our DFT code, r²SCAN single point with Bader charges (8 atoms, 432 k-points): 25 s on 16 vCPUs (Intel Xeon)."]}}